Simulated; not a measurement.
{"formula": "YCuTe2", "space_group": "P-42_1m", "property": "orbital make-up of the electronic states", "method": {"name": "r²SCAN+rVV10, with Löwdin's projections of the states", "program": "our DFT code", "known_error": "In our tests on 61 crystals, our DFT code and VASP agreed within 0.05 eV on a centre and 1 point on a share nine times in ten, but another choice of orbitals often changes a share by 10 to 60% of itself, and typically moves a centre by 0.1 eV, or by 0.3 for an early metal's d and 0.7 for a metal's p."}, "notes": ["Our DFT code projects the states on free atoms' orbitals, made orthogonal by Löwdin's method, and our own script averages over energy, so counts and shares are approximate.", "A shell's centre is the mean energy of the middle 80% of its filled states, over all its element's atoms, and its marks are the means around their 10% and 90% points. Its count includes its share of the bonds, so a formally empty shell has one too.", "Energies are from the valence-band top, and states are counted down to −12 eV, or −17 for Y 4d, Te 5s and Te 5p. A shell may have gaps between its marks, so its centre is a mean and needn't be a level. Weight in a distant band can pull a mark far out, and the centre too.", "The shares of the highest filled and the lowest empty state are means over any states that are degenerate with them. Those within 0.3 eV can differ, since a flatter band nearby can outweigh that state.", "The rest of the states lies in shells that aren't named, such as most elements' outer s, or in no orbital, as between the atoms. Most metals' empty p shells aren't projected on, so their neighbours' counts and shares take in part of that weight.", "The d shell of Y is wide enough to take in part of the neighbours' states, so its weight in the filled states can be too high.", "These states are calculated without spin–orbit coupling, which would split Te 5p.", "The remaining notes are on the crystal's structure and ground state.", "r²SCAN+rVV10 puts Cu's and Ag's filled d levels too high, so such a compound's gap is typically 0.6 to 1.1 eV too narrow, and can close.", "With spin–orbit coupling a gap in r²SCAN+rVV10 is usually too narrow, so it needn't be nearer the real one than the gap without."], "caution": "The crystal's structure or ground state is in some doubt; see the notes after the results.", "values": {"filled_shells": {"Y 4d": {"electrons_per_atom": 1.9, "centre_eV": null, "lower_mark_eV": null, "upper_mark_eV": -1.0}, "Cu 3d": {"electrons_per_atom": 9.9, "centre_eV": -1.85, "lower_mark_eV": -2.9, "upper_mark_eV": -1.0}, "Te 5s": {"electrons_per_atom": 1.7, "centre_eV": -11.13, "lower_mark_eV": -11.6, "upper_mark_eV": -9.8}, "Te 5p": {"electrons_per_atom": 4.7, "centre_eV": -2.76, "lower_mark_eV": -4.4, "upper_mark_eV": -0.8}}, "shares_within_0.3_eV_of_the_valence_band_top_percent": {"Te 5p": 66, "Cu 3d": 27, "Y 4d": 4, "the rest": 3}, "shares_within_0.3_eV_of_the_conduction_band_bottom_percent": {"Y 4d": 64, "Te 5p": 4, "Cu 3d": 2, "Te 5s": 1, "the rest": 28}, "shares_of_the_highest_filled_state_percent": {"Te 5p": 77, "Cu 3d": 19, "Y 4d": 1, "the rest": 2}, "shares_of_the_lowest_empty_state_percent": {"Y 4d": 63, "Te 5s": 2, "Cu 3d": 2, "Te 5p": 2, "the rest": 31}}, "structure": {"cell": {"a": 6.889, "c": 4.729}, "sites": [["Y", "2c", 0, 0.5, 0.2253], ["Cu", "2a", 0, 0, 0], ["Te", "4e", 0.1996, 0.6996, 0.7391]], "relaxed_in": "r²SCAN+rVV10", "starting_structure": "a calculated one from the Alexandria database"}, "ground_state": {"method": "r²SCAN+rVV10", "program": "our DFT code", "energy_above_hull_meV_per_atom": 110, "magnetic_order": "none"}, "notes_on_the_results": {"notes": ["Part of Y 4d lies far down, among the s bands, which pull its lower mark down to −9.6 eV, and can pull its centre too, which comes out at −3.29 eV, so neither is given as a value.", "The remaining notes are on the crystal's structure and ground state.", "Another structure of this formula, one from the Materials Project in space group P2/m, lies 88 meV per atom below the crystal."]}, "run_times": {"this_property": ["Our DFT code, r²SCAN+rVV10 single point with density of states (8 atoms, 150 k-points, 768-point k-mesh for the density of states): 32 s on 16 vCPUs (Intel Xeon)."]}}